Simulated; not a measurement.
{"formula": "Ba2Pt3SbO12", "space_group": "R-3m", "property": "relaxed structure and formation energy", "method": {"name": "r²SCAN", "program": "our DFT code", "known_error": "On oxides and halides in our tests, it missed measured formation enthalpies by 0.07 eV per atom and volumes by 1% on average. Its competing phases and elements may have used any of our builds. Put on one zero, their energies agreed within 0.13 meV per atom in nine of ten, but about one magnetic run in fifty ended in another state."}, "notes": ["A learned potential took the relaxation's first steps, and DFT finished it. No distortion of lower symmetry was looked for, except any that an order of spins or orbitals brings, so the crystal may be unstable against one.", "The values with spin–orbit coupling rest on a further run, with no atom moved and the spins started along c. All the others leave it out. In our tests on six compounds, our DFT code and VASP differed by 0.01 eV per atom on average in the coupling's effect on the formation energy.", "The hull is built from a list of measured and predicted phases of these elements, in the same method. Most of those were relaxed by a learned potential and then loosely by DFT, which in a few left the potential's cell as it was.", "In our tests the cohesive energies of 22 transition metals missed by 0.4 eV per atom on average, and a compound carries its elements' errors in proportion.", "The states at the Fermi level are averaged over about 0.1 eV.", "A label such as O1 counts that element's sites, in the structure's order.", "The formation energy is relative to bcc Ba, fcc Pt, rhombohedral Sb and O₂ molecules.", "Our list of phases has no other structure of this formula, so none was compared.", "Without a U, r²SCAN can turn an insulating oxide or halide with moments into a metal.", "The magnetic orders were compared without spin–orbit coupling, which is strong on Pt, and can change which is lowest.", "r²SCAN can give a metal moments that are too large, or that the real one lacks, and can choose the wrong order."], "values": {"formation_energy_eV_per_atom": -1.338, "energy_above_hull_meV_per_atom": 78, "cohesive_energy_eV_per_atom": 4.55, "band_gap_eV": 0.0, "states_at_fermi_level_per_eV_per_atom": 0.28, "unenhanced_sommerfeld_coefficient_mJ_per_K2_per_mol_of_atoms": 0.66, "density_g_per_cm3": 7.71, "volume_Å3_per_atom": 14.04, "magnetic_order": "ferromagnetic", "kind_of_order_is_decided_in_this_method": true, "net_moment_μB_per_formula_unit": 3.0, "formation_energy_with_spin_orbit_eV_per_atom": -1.356, "band_gap_with_spin_orbit_eV": 0.0, "states_at_fermi_level_with_spin_orbit_per_eV_per_atom": 0.36, "dimensions_of_bonding": 3, "is_polar": false, "nearest_neighbours_Å": {"Pt–O": 1.94, "Sb–O": 1.98, "Ba–O": 2.92}, "neighbours": {"Ba": "6 O (3 at 2.92 and 3 at 2.94 Å) [BaO₆ octahedron; 9 more O at 3.54 to 3.55 Å]", "Pt": "6 O (4 at 1.94 and 2 at 1.99 Å) [PtO₆ octahedron, angles 80 to 100°]", "Sb": "6 O at 1.98 Å [SbO₆ octahedron, angles 83 to 97°]", "O1": "2 Pt at 1.94 Å (129° apart) and 1 Ba at 2.94 Å", "O2": "1 Sb at 1.98 Å, 1 Pt at 1.99 Å (Sb–O–Pt 129°) and 1 Ba at 2.92 Å"}, "shortest_distances_of_other_pairs_Å": {"Pt–Pt": 3.51, "Pt–Sb": 3.58}, "lowest_mixture_of_other_formulas": [{"formula": "Ba2Pt7O18", "space_group": "P-1", "share_of_atoms": 0.45, "formation_energy_eV_per_atom": -1.025, "structure_is_by_analogy": true}, {"formula": "BaPtO3", "space_group": "P6_3cm", "share_of_atoms": 0.25, "formation_energy_eV_per_atom": -1.738, "structure_is_by_analogy": true}, {"formula": "BaSb2O6", "space_group": "P-31m", "share_of_atoms": 0.25, "formation_energy_eV_per_atom": -2.075, "structure_is_from": "the Materials Project"}, {"formula": "O2", "space_group": "C2/m", "share_of_atoms": 0.05, "formation_energy_eV_per_atom": -0.028, "structure_is_from": "the Materials Project"}], "energy_above_that_mixture_meV_per_atom": 78}, "structure": {"cell": {"a": 7.027, "c": 17.727}, "sites": [["Ba", "6c", 0, 0, 0.3751], ["Pt", "9d", 0.5, 0, 0.5], ["Sb", "3a", 0, 0, 0], ["O", "18h", 0.1407, 0.8593, 0.1919], ["O", "18h", 0.1406, 0.8594, 0.9439]], "relaxed_in": "r²SCAN", "before_relaxation": {"source": "a calculated one from the Alexandria database", "space_group": "R-3m", "cell": {"a": 7.133, "c": 17.899}, "sites": [["Ba", "6c", 0, 0, 0.3757], ["Pt", "9d", 0.5, 0, 0.5], ["Sb", "3a", 0, 0, 0], ["O", "18h", 0.1412, 0.8588, 0.1921], ["O", "18h", 0.1414, 0.8586, 0.9445]]}}, "notes_on_the_results": {"notes": ["Through its 6 O, Ba shares corners with 9 Pt and 3 Sb. Through its 6 O, Pt shares corners with 6 Ba, 4 Pt (Pt–O–Pt 129°) and 2 Sb. Through its 6 O, Sb shares corners with 6 Ba and 6 Pt."]}, "run_times": {"relaxation_and_ground_state": ["The learned potential PET-MAD, first guess at the structure, which DFT may not use (18 atoms): 13 s on 4 vCPUs (Intel Xeon).", "Our DFT code, r²SCAN single point, 3 runs (18 atoms): from 8 s (4×4×4 k-mesh, light settings) to 11 s (4×4×4 k-mesh, spin-polarised, light settings) on 4 vCPUs (AMD EPYC), summing to 28 s.", "Our DFT code, r²SCAN single point, 8 runs (spin-polarised): from 10 s (18 atoms, 4×4×4 k-mesh, light settings) to 62 s (36 atoms, 192 k-points) on 16 vCPUs (AMD EPYC), summing to 3.7 min.", "Our DFT code, r²SCAN relaxation, 3 runs (spin-polarised): from 17 s (18 atoms, 196 k-points, 5 steps) to 1.7 min (36 atoms, 192 k-points, 3 steps) on 16 vCPUs (AMD EPYC), summing to 3.2 min.", "Our DFT code, r²SCAN single point with band energies, 2 runs (18 atoms, 7×7×7 k-mesh, spin-polarised): 13 s (bands at 3 k-points) and 31 s (bands at 111 k-points) on 16 vCPUs (AMD EPYC).", "Our DFT code, r²SCAN single point with density of states (18 atoms, 4×4×4 k-mesh, 8×8×8 k-mesh for the density of states, spin-polarised): 18 s on 16 vCPUs (AMD EPYC).", "Our DFT code, r²SCAN+SOC single point with density of states (18 atoms, 4×4×4 k-mesh, 8×8×8 k-mesh for the density of states): 47 s on 16 vCPUs (AMD EPYC).", "Together these used 2.4 vCPU-hours."]}}